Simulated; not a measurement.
{"material": "amorphous SiO₂/largely crystalline HfO₂ with an oxide layer of 75% Sc and 25% Bi", "family": "dipole layers between amorphous silica and largely crystalline hafnia", "design": {"dopant": "Bi", "codopant": "Sc", "share": 75}, "added_cations_1e14_per_cm2": {"Bi": 1.81, "Sc": 5.44}, "method": "Learned potentials made this structure. NEP89 quenched the two films, and PET-MAD relaxed them, and then, with every mass set to 25 u, melted the middle of the stack at 5000 K, held it at 3200 K for 4.5 ps, cooled it to 1400 K in 9 ps and then to 100 K, and relaxed it. r²SCAN at 500 eV (PAW, Γ point, dipole correction) then relaxed it for up to 12 steps, towards 0.12 eV/Å. Atoms tagged 0 stayed where the potentials put them, and those tagged 2 moved as one body. The undoped stacks' and crystalline oxides' values were calculated beforehand in the DFT code, with the same PAW files. A threshold shift is the vacuum step of a blank, which is the same stack with a layer of HfO₂, less this stack's.", "check_against_measurements": "This method missed its check: for six elements, differences between mean shifts were 0.32 V off, where 0.25 was allowed and predicting no change gives 0.44. That supports a large change's direction, and not its size. The other quantities are unchecked. No measured shift was compared for Bi. Measured with Sc alone, in other stacks: −0.05 V for a whole film of its oxide, with fixed charge taken out (Adachi et al., ECS Transactions 11(4), 157, 2007).", "limits": "There is no silicon channel, gate metal or fixed charge, and the layer was put at the interface by hand. The potentials have no explicit long-range electrostatics. PET-MAD's energies favour large dipoles more than r²SCAN's do, so it probably exaggerates differences between layers. The slab's free faces can set its gap. The melt's height is fixed by an assumed volume for each oxide, which the added thickness mostly repeats.", "note": "This is one small glass. Its step scatters from glass to glass by 0.6 to 1.2 V, depending on the layer, so only the mean of many is a prediction. A state's shares are as the DFT code divides it among the atoms, and another division would give other shares.", "zero_of_the_shifts": "The blank only adds HfO₂ to HfO₂, which should shift nothing, yet its vacuum step lies 0.26 ± 0.05 V from that of the stack with no layer, for an unknown cause. So the zero of these shifts is unsure by about that much, and those from the blank were mostly more negative than the measured ones.", "threshold_shift_of_all_cells_V": {"mean": -0.292, "standard_error": 0.066, "cells": 126, "mean_from_the_stack_with_no_layer": -0.022}, "r2SCAN": {"vacuum_step_hafnia_less_silica_eV": -0.242, "slab_gap_eV": 2.923, "highest_filled_state_shares": {"O": 0.95, "Si": 0.0, "Hf": 0.04, "Sc": 0.0, "Bi": 0.0}, "lowest_empty_state_shares": {"O": 0.43, "Si": 0.04, "Hf": 0.01, "Sc": 0.06, "Bi": 0.46}, "threshold_shift_V": -1.181, "largest_force_left_eV_per_angstrom": 1.57, "dopants": {"Bi": {"effective_coordination_number": 3.54, "oxygen_bond_angstrom": 2.198, "share_of_its_oxygens_on_Si": 0.75, "share_of_its_oxygens_on_Hf": 0.5}, "Sc": {"effective_coordination_number": 4.49, "oxygen_bond_angstrom": 2.07, "share_of_its_oxygens_on_Si": 0.62, "share_of_its_oxygens_on_Hf": 0.38}}, "Si_O_Si_bridges": 38, "oxygens_on_one_Si": 20, "O_O_bonds": 0}, "structure_from_the_learned_potentials": {"cell_angstrom": [10.5, 10.5, 29.0], "elements": "O O Si O O O O O O Si Si O Si Si Si O O O Si O O O Si O O O Si Si O O Si O O O Si O Si O O Si O O O O O Si O Si O Si Si O O Si Si Si O O O O O Si O O O O Si Si O O O O Hf Hf O Hf O O Hf O Hf O O Hf Hf O Hf O Hf O O O O O O Hf O O O O O Hf O Hf O O Hf Hf O O Hf O O O O O O O O O Hf O O O O Hf O O Hf Hf Hf O O Hf O Hf Hf O O O O O Hf O O O Sc O O Bi Sc Sc O Sc O O Bi O Sc O O O O Sc", "tags": "10000100011111010100010000011110100100011101110110011100100100010010101011121212111122212122221111112211112121212221212212112212111122222222112211111111111111111111", "positions_angstrom": [[5.317, 4.332, 10.214], [2.27, 1.735, 8.422], [4.449, 5.534, 6.224], [8.019, 7.15, 5.231], [8.524, 3.012, 6.456], [8.562, 5.607, 10.151], [5.318, 6.712, 5.483], [0.569, 9.319, 8.671], [6.514, 10.289, 7.722], [2.788, 0.751, 9.624], [0.662, 7.793, 12.226], [6.188, 8.472, 9.945], [10.376, 4.063, 14.871], [0.961, 0.49, 12.076], [6.81, 8.898, 8.539], [9.911, 3.278, 13.531], [5.598, 1.404, 5.858], [8.402, 8.971, 9.207], [6.651, 0.181, 6.123], [6.735, 7.722, 7.429], [9.37, 0.597, 7.875], [0.895, 9.387, 12.305], [8.494, 4.187, 7.568], [1.124, 5.967, 8.347], [9.398, 8.479, 6.922], [2.342, 7.92, 7.2], [1.857, 1.486, 6.834], [9.472, 4.252, 10.113], [4.063, 1.043, 10.568], [5.191, 1.174, 13.281], [9.095, 2.356, 12.516], [7.057, 4.287, 8.269], [3.723, 3.8, 12.363], [2.818, 5.676, 6.13], [5.484, 4.293, 8.613], [3.448, 2.319, 15.657], [4.62, 2.615, 6.356], [8.17, 0.663, 5.687], [8.886, 5.684, 7.152], [5.394, 7.373, 12.798], [1.487, 0.748, 10.585], [4.672, 6.251, 11.895], [1.88, 10.378, 6.602], [2.966, 5.243, 10.18], [0.47, 4.67, 10.556], [1.479, 5.783, 9.959], [4.791, 5.529, 7.819], [6.454, 1.768, 14.204], [5.13, 7.144, 14.362], [1.972, 9.331, 7.835], [1.638, 6.504, 6.88], [8.871, 3.148, 11.124], [3.335, 3.663, 18.334], [4.145, 4.863, 11.242], [9.27, 1.555, 6.552], [6.573, 7.714, 5.809], [1.331, 7.133, 10.896], [0.367, 1.914, 6.275], [4.869, 4.063, 5.624], [1.458, 4.461, 14.864], [4.868, 2.918, 7.958], [9.285, 6.987, 6.27], [3.149, 9.836, 8.827], [7.646, 1.926, 13.085], [9.59, 3.572, 8.596], [6.321, 9.27, 5.337], [1.981, 4.478, 18.809], [9.541, 9.507, 8.178], [1.899, 1.132, 13.203], [3.066, 2.214, 6.037], [6.913, 0.715, 15.328], [0.346, 6.641, 5.879], [6.694, 1.959, 18.542], [8.299, 4.605, 19.647], [6.795, 8.236, 16.406], [3.121, 0.77, 22.231], [6.62, 0.596, 20.119], [8.371, 9.862, 21.753], [4.8, 9.758, 19.637], [6.62, 7.457, 23.766], [10.223, 1.964, 17.724], [6.489, 3.308, 20.011], [9.899, 5.835, 20.038], [4.727, 8.403, 15.87], [10.121, 6.018, 22.243], [3.117, 4.644, 23.716], [8.374, 3.353, 23.339], [6.64, 5.845, 20.042], [4.872, 8.605, 23.337], [0.281, 7.662, 16.424], [1.372, 7.134, 21.95], [4.87, 1.889, 21.946], [4.871, 7.136, 21.948], [3.119, 9.894, 23.699], [1.525, 5.746, 17.787], [8.291, 9.853, 19.655], [3.201, 0.537, 20.146], [9.034, 8.855, 14.649], [3.769, 10.07, 15.532], [6.602, 8.606, 19.782], [10.119, 7.456, 23.765], [3.121, 6.017, 22.243], [2.637, 9.454, 17.854], [4.933, 4.554, 19.49], [1.518, 1.111, 18.037], [10.134, 0.304, 19.912], [6.62, 6.02, 22.24], [3.283, 0.787, 17.045], [10.125, 2.204, 23.759], [4.923, 6.062, 18.162], [8.371, 8.608, 23.338], [7.042, 7.185, 12.591], [8.376, 4.612, 21.76], [1.375, 1.888, 21.941], [1.366, 9.86, 21.752], [4.874, 8.45, 17.952], [6.623, 9.9, 23.709], [3.376, 8.4, 20.086], [4.876, 9.861, 21.753], [10.126, 4.646, 23.717], [1.561, 9.995, 19.551], [3.121, 2.2, 23.766], [8.052, 0.493, 17.969], [1.071, 7.384, 13.752], [4.867, 4.61, 21.76], [4.87, 3.353, 23.341], [4.984, 0.785, 18.085], [6.622, 4.647, 23.711], [3.008, 7.374, 18.424], [6.696, 7.263, 18.302], [10.14, 6.889, 18.274], [2.911, 5.512, 19.87], [8.37, 7.137, 21.948], [10.123, 0.769, 22.233], [6.621, 2.206, 23.762], [1.371, 8.604, 23.337], [6.621, 0.771, 22.234], [3.124, 7.454, 23.769], [10.12, 9.898, 23.708], [8.372, 1.888, 21.946], [0.983, 8.052, 19.164], [5.783, 3.541, 17.657], [1.374, 3.352, 23.339], [1.371, 4.608, 21.758], [0.703, 3.516, 18.865], [9.594, 5.518, 14.867], [8.71, 7.068, 13.954], [3.158, 7.203, 16.265], [10.096, 3.109, 16.156], [5.682, 0.035, 11.448], [8.082, 9.899, 16.19], [0.358, 9.261, 15.262], [4.902, 8.886, 12.441], [1.492, 6.341, 15.469], [10.075, 0.183, 16.333], [9.547, 7.488, 12.101], [4.547, 4.125, 16.091], [5.93, 3.198, 14.735], [7.963, 7.306, 10.778], [8.737, 8.367, 18.391], [8.264, 5.843, 17.996], [8.596, 2.874, 18.64], [9.923, 0.996, 12.214], [3.443, 2.258, 13.561]]}, "structure_after_r2SCAN": {"cell_angstrom": [10.5, 10.5, 29.0], "elements": "O O Si O O O O O O Si Si O Si Si Si O O O Si O O O Si O O O Si Si O O Si O O O Si O Si O O Si O O O O O Si O Si O Si Si O O Si Si Si O O O O O Si O O O O Si Si O O O O Hf Hf O Hf O O Hf O Hf O O Hf Hf O Hf O Hf O O O O O O Hf O O O O O Hf O Hf O O Hf Hf O O Hf O O O O O O O O O Hf O O O O Hf O O Hf Hf Hf O O Hf O Hf Hf O O O O O Hf O O O Sc O O Bi Sc Sc O Sc O O Bi O Sc O O O O Sc", "tags": "10000100011111010100010000011110100100011101110110011100100100010010101011121212111122212122221111112211112121212221212212112212111122222222112211111111111111111111", "positions_angstrom": [[5.283, 4.314, 10.204], [2.27, 1.735, 8.422], [4.449, 5.534, 6.224], [8.019, 7.15, 5.231], [8.524, 3.012, 6.456], [8.642, 5.806, 9.933], [5.318, 6.712, 5.483], [0.569, 9.319, 8.671], [6.514, 10.289, 7.722], [2.904, 0.781, 9.596], [0.482, 7.962, 11.953], [6.134, 8.532, 9.949], [10.326, 4.423, 14.461], [0.657, 0.533, 11.8], [6.81, 8.898, 8.539], [9.899, 3.521, 13.179], [5.598, 1.404, 5.858], [8.384, 8.986, 9.198], [6.651, 0.181, 6.123], [6.735, 7.722, 7.429], [9.37, 0.597, 7.875], [0.359, 9.502, 11.46], [8.494, 4.187, 7.568], [1.124, 5.967, 8.347], [9.398, 8.479, 6.922], [2.342, 7.92, 7.2], [1.857, 1.486, 6.834], [9.418, 4.39, 10.036], [4.256, 0.979, 10.471], [5.169, 1.385, 13.06], [8.969, 2.599, 12.275], [7.057, 4.287, 8.269], [3.577, 3.669, 12.24], [2.818, 5.676, 6.13], [5.484, 4.293, 8.613], [3.259, 2.709, 15.042], [4.62, 2.615, 6.356], [8.17, 0.663, 5.687], [8.886, 5.684, 7.152], [5.332, 7.23, 12.846], [1.718, 1.038, 10.666], [4.602, 6.182, 11.882], [1.88, 10.378, 6.602], [2.918, 5.228, 10.152], [0.426, 4.645, 10.548], [1.431, 5.76, 9.944], [4.791, 5.529, 7.819], [6.344, 2.165, 13.959], [5.012, 6.909, 14.38], [1.972, 9.331, 7.835], [1.638, 6.504, 6.88], [8.542, 3.446, 10.981], [3.065, 4.208, 17.774], [4.069, 4.79, 11.206], [9.27, 1.555, 6.552], [6.573, 7.714, 5.809], [1.212, 7.14, 10.757], [0.367, 1.914, 6.275], [4.869, 4.063, 5.624], [1.383, 4.89, 14.435], [4.868, 2.918, 7.958], [9.285, 6.987, 6.27], [3.149, 9.836, 8.827], [7.624, 2.054, 12.954], [9.59, 3.572, 8.596], [6.321, 9.27, 5.337], [1.727, 5.021, 18.267], [9.541, 9.507, 8.178], [1.384, 0.848, 13.185], [3.066, 2.214, 6.037], [6.673, 1.277, 15.264], [0.346, 6.641, 5.879], [6.512, 2.555, 17.847], [8.09, 5.189, 19.022], [6.842, 8.532, 15.571], [2.93, 1.352, 21.592], [6.443, 1.164, 19.464], [8.179, 10.444, 21.114], [4.632, 10.32, 18.992], [6.428, 8.039, 23.127], [10.01, 2.41, 17.326], [6.259, 3.86, 19.344], [9.68, 6.444, 19.418], [4.548, 8.863, 15.172], [9.929, 6.599, 21.604], [2.925, 5.225, 23.077], [8.183, 3.935, 22.7], [6.434, 6.416, 19.374], [4.681, 9.186, 22.698], [-0.218, 8.06, 15.71], [1.181, 7.716, 21.311], [4.678, 2.47, 21.307], [4.68, 7.718, 21.309], [2.927, 10.476, 23.06], [1.27, 6.291, 17.216], [8.08, 10.426, 19.06], [3.036, 1.076, 19.528], [8.946, 9.559, 14.039], [3.588, 10.59, 14.902], [6.41, 9.156, 19.13], [9.928, 8.038, 23.126], [2.93, 6.599, 21.604], [2.555, 10.006, 17.306], [4.691, 5.088, 18.821], [1.375, 1.656, 17.518], [9.954, 0.912, 19.309], [6.428, 6.602, 21.601], [3.101, 1.286, 16.5], [9.933, 2.785, 23.12], [4.668, 6.681, 17.558], [8.18, 9.189, 22.699], [6.954, 7.243, 12.591], [8.184, 5.194, 21.121], [1.184, 2.469, 21.302], [1.175, 10.441, 21.113], [4.846, 9.081, 17.135], [6.432, 10.481, 23.07], [3.287, 8.904, 19.426], [4.685, 10.442, 21.114], [9.934, 5.228, 23.078], [1.376, 10.565, 18.953], [2.929, 2.782, 23.127], [8.022, 1.124, 17.452], [1.207, 8.007, 13.385], [4.675, 5.192, 21.121], [4.679, 3.935, 22.702], [4.79, 1.37, 17.505], [6.43, 5.228, 23.072], [2.838, 7.893, 17.8], [6.494, 7.789, 17.66], [9.919, 7.481, 17.67], [2.693, 6.1, 19.256], [8.178, 7.718, 21.31], [9.931, 1.35, 21.594], [6.429, 2.788, 23.123], [1.18, 9.185, 22.698], [6.429, 1.352, 21.595], [2.932, 8.036, 23.13], [9.929, 10.479, 23.069], [8.181, 2.469, 21.307], [0.782, 8.662, 18.475], [5.514, 4.136, 17.009], [1.182, 3.934, 22.7], [1.18, 5.19, 21.119], [0.454, 4.061, 18.394], [9.557, 5.865, 14.502], [8.481, 7.604, 14.186], [2.86, 7.877, 15.689], [10.002, 3.473, 15.71], [5.735, -0.114, 11.533], [8.059, 10.367, 15.75], [0.304, 9.856, 14.707], [4.81, 8.852, 12.847], [1.236, 6.778, 14.998], [10.006, 0.6, 15.939], [9.433, 7.469, 12.134], [4.329, 4.625, 15.31], [5.915, 3.666, 14.259], [7.957, 7.336, 10.824], [8.502, 8.994, 17.696], [8.074, 6.424, 17.35], [8.364, 3.513, 17.984], [9.756, 1.295, 11.735], [3.19, 1.971, 13.248]]}, "run_times": ["melt and quench of 2 cells with the learned potential PET-MAD, 64 runs (164 atoms): 3,296 to 5,388 s each on 4 vCPUs (AMD EPYC).", "r²SCAN relaxation, 126 runs (164 atoms): 92 to 1,962 s each on 16 vCPUs (AMD EPYC, Intel Xeon).", "HSE06 single point, 4 runs (164 atoms): 405 to 858 s each on 16 vCPUs (AMD EPYC, Intel Xeon)."]}